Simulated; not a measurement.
{"formula": "Ti3In", "space_group": "P6_3/mmc", "property": "plasma frequency and Fermi velocity", "method": {"name": "r²SCAN", "program": "The DFT code and BoltzTraP2 26.3.1", "known_error": "In our tests on 28 metals, its plasma frequencies missed the measured ones by 13% in the median and were mostly too high, most of all in the magnets Fe and FeSn, at 1.7 and 2.6 times the measured."}, "notes": ["The remaining notes are on the crystal's structure and ground state.", "A real form can lie above another if it is made at high pressure or temperature. DFT can also misrank two forms, as r²SCAN puts rutile above anatase, and hcp Co above bcc."], "caution": "Some of these results are doubtful; see the notes after them.", "structure": {"cell": {"a": 5.9, "c": 4.771}, "sites": [["Ti", "6h", 0.8345, 0.669, 0.25], ["In", "2c", "1/3", "2/3", 0.25]], "relaxed_in": "r²SCAN", "starting_structure": "a calculated one from the Materials Project"}, "values": {"plasma_frequency_eV": null, "rms_fermi_velocity_1e5_m_per_s": null, "resistivity_times_mean_free_path_1e-16_ohm_m2": null}, "ground_state": {"method": "r²SCAN", "program": "dft", "energy_above_hull_meV_per_atom": 20, "magnetic_order": "none"}, "notes_on_the_results": {"notes": ["BoltzTraP2 interpolated the bands from 1920 irreducible k-points. The sums over the Fermi surface are at 300 K, without spin–orbit coupling. The plasma frequency is Drude's, unscreened. All electrons are taken to have one mean free path λ, which isn't calculated. Correlations that make electrons heavier are left out. The figures below failed a check, so they are only a guide, and aren't given as values.", "The plasma frequency is 1.86 eV in the ab plane and 2.91 along c, with a root mean square of 2.26. The root-mean-square velocity is 2.31 × 10⁵ m/s.", "The resistivity times λ is 32.3 × 10⁻¹⁶ Ω m² in the ab plane and 15.9 along c, with a harmonic mean of 24.0.", "These figures aren't settled: between the two densest k-meshes that were used, the lowest, the middle and the highest plasma frequency differ by 0.02, 0.02 and 0.43 eV, and their root mean square by 8%.", "The remaining notes are on the crystal's structure and ground state.", "The crystal lies 20 meV per atom above another structure of this formula, one from the Materials Project in space group I4/mmm."]}, "run_times": {"this_property": ["r²SCAN single point with band energies, 2 runs (8 atoms, 392 k-points): 9 s (bands at 60 k-points) and 13 s (bands at 128 k-points) on 4 vCPUs (AMD EPYC).", "r²SCAN single point with band energies, 7 runs (8 atoms, 392 k-points): from 5 s (bands at 320 k-points) to 73 s (bands at 1,920 k-points) on 16 vCPUs, summing to 2.3 min.", "BoltzTraP2, band interpolation and Boltzmann transport, 5 runs (8 atoms, 10 bands): from 5 s (128 irreducible k-points) to 40 s (1,920 irreducible k-points) on 4 vCPUs (AMD EPYC), summing to 66 s.", "Together these used 43 vCPU-minutes."]}}